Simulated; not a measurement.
{"material": "AuCu₃ on 6H-SiC(000-1)", "family": "contacts to silicon carbide", "design": {"semiconductor": "6H-SiC", "face": "(000-1)", "contact": "AuCu3"}, "name": "AuCu₃ on 6H-SiC(000-1)", "semiconductor": "6H-SiC", "semiconductor_face": "(000-1)", "contact": "AuCu3", "contact_structure": "relaxed from COD 9013496", "contact_space_group": "Pm-3m", "spin": "none, so any magnetic order is left out", "terminating_element": null, "segregated_element": null, "method": "Periodic cells of alternating semiconductor and contact, each with two interfaces and its own orientation of the contact, which takes the strain. The learned potential PET-MAD chose each cell's endings and arrangement. Our DFT code then relaxed all but the semiconductor's middle in r²SCAN (PAW, 480 eV). A barrier joins r²SCAN's Fermi level to the bulk's HSE06 band edges through the electrostatic potential in that middle, with spin–orbit coupling in the valence edge. It is the named face's, and the interface energy is the mean of that face's and the opposite one's. The interface energy is against the bulk semiconductor and the strained contact, whose strain energy is the learned potential's, at the chemical potentials given, which are in the middle of any range that is left free, and against the pure element for any added atoms. That with no reservoir has each cell at the potentials that favour it least, of those that the two crystals allow. A relaxation has settled once its forces are under 0.12 eV/Å and the next step promises under 0.03 eV, or once they are under 0.35 eV/Å and two steps have gained under 0.03 eV.", "check_against_measurements": {"summary": "This method failed its comparison with measurements on such contacts. Against 8 published barriers of cleanly laid or reacted contacts on bare 6H-SiC, it was 0.39 eV off (root mean square), and 0.18 eV too high on average. Seven more, on oxygen-covered 3C-SiC, were 0.71 eV too low. Over all 15, the difference between two contacts was 0.51 eV off, which is worse than the 0.41 eV of predicting none, and had the right sign in only 12 of 23 pairs that differ by 0.2 eV or more. Most compounds, and interface energies, are unchecked. The calculated gaps are 0.11 to 0.14 eV under the measured ones in Hara's thesis (Kyoto University). So these values are this method's, and aren't known to be a real contact's.", "properties": {}}, "notes": ["on this polar face the barrier is rough, as the potential's slope in the semiconductor's middle is followed in a straight line to the face", "every interface is clean and at 0 K; the search lets the outer 3 to 4 Å of each crystal mix, which for a reactive metal can take up most or all of the contact, as that may be only 11 Å thick", "the search is short and can miss the lowest arrangement, and the barriers have no image lowering or band bending", "the k-mesh is shifted to leave out the zone's centre, so states at a band's very edge aren't sampled; a negative barrier means that the Fermi level lies in the band, and its size is rough", "VASP supplied the band edges' small steps from the k-mesh to the true extrema, and the spin–orbit shift", "the search could add or remove outer atoms, so the element that meets the contact needn't be the one that usually ends this face"], "electron_barrier_eV": 1.11, "hole_barrier_eV": 1.8, "hse06_band_gap_eV": 2.91, "interface_energy_J_per_m2": 1.62, "interface_energy_with_no_reservoir_J_per_m2": 1.96, "values_are": "means over the cells", "cells_without_a_result": 0, "barrier_standard_error_eV": 0.33, "barrier_standard_error_is": "from these cells' scatter", "chemical_potentials_against_the_elements_eV": {"Si": -0.36, "C": -0.36, "Au": -0.08, "Cu": -0.03}, "cells": [{"contact_face": "(111)", "contact_strains_percent": [0.9, 0.9], "area_angstrom2": 24.6, "formula": "C24Au8Cu19Si27", "electron_barrier_eV": 0.78, "hole_barrier_eV": 2.13, "interface_energy_J_per_m2": 1.61, "rough_electron_barrier_at_the_opposite_face_eV": 1.43, "k_mesh": [6, 6, 1], "largest_force_eV_per_angstrom": 0.104, "relaxation_settled": true, "thickest_mixed_layer_angstrom": 0.0, "contact_atoms": 27, "contact_atoms_over_3.6_angstrom_from_the_semiconductors": 20, "structure_from_the_learned_potential": {"lattice_angstrom": [[4.615, 2.664, 0.0], [-4.615, 2.664, 0.0], [1.816, 0.498, 37.033]], "species": ["Cu", "Cu", "Au", "Cu", "Au", "Au", "Cu", "Cu", "Si", "Si", "Si", "C", "C", "C", "Si", "Si", "Si", "C", "C", "C", "Si", "Si", "Si", "C", "C", "C", "Si", "Si", "Si", "C", "C", "C", "Si", "Si", "Si", "C", "C", "C", "Si", "Si", "Si", "C", "C", "C", "Si", "Si", "Si", "C", "C", "C", "Si", "Si", "Si", "C", "C", "C", "Si", "Si", "Si", "Cu", "Cu", "Au", "Au", "Cu", "Cu", "Cu", "Cu", "Cu", "Cu", "Au", "Cu", "Cu", "Cu", "Au", "Cu", "Cu", "Cu", "Au"], "cartesian_positions_angstrom": [[-3.265, 3.208, -15.055], [1.348, 3.104, -15.045], [-0.944, 4.496, -15.018], [-0.974, 1.826, -14.982], [0.516, 1.818, -12.8], [0.854, 4.484, -12.753], [-1.64, 3.26, -12.74], [2.974, 3.028, -12.668], [-1.539, 4.42, -10.457], [-3.09, 1.79, -10.384], [0.016, 1.788, -10.382], [3.077, 3.553, -9.8], [-0.004, 3.558, -9.748], [-3.072, 3.558, -9.746], [3.078, 3.55, -7.881], [0.0, 3.556, -7.861], [-3.071, 3.555, -7.861], [-0.0, 0.004, -7.25], [1.543, 2.667, -7.25], [-1.535, 2.66, -7.249], [-1.538, 2.663, -5.35], [-0.001, 0.003, -5.351], [1.54, 2.668, -5.351], [1.538, 0.89, -4.722], [-1.538, 0.889, -4.718], [-0.0, 3.554, -4.722], [1.538, 0.888, -2.831], [-1.538, 0.888, -2.831], [0.0, 3.553, -2.831], [0.0, 1.776, -2.204], [1.538, 4.441, -2.204], [-1.538, 4.441, -2.204], [0.0, 1.776, -0.317], [1.538, 4.441, -0.317], [-1.538, 4.441, -0.317], [-1.538, 2.664, 0.307], [0.0, 0.0, 0.307], [1.538, 2.664, 0.307], [-1.538, 2.664, 2.2], [0.0, 0.0, 2.2], [1.538, 2.664, 2.2], [0.0, 1.776, 2.831], [1.538, 4.441, 2.831], [-1.538, 4.441, 2.831], [-0.001, 1.77, 4.714], [1.542, 4.443, 4.714], [-1.542, 4.443, 4.713], [1.539, 0.888, 5.363], [-1.54, 0.887, 5.364], [-0.0, 3.551, 5.32], [-0.007, 3.55, 7.183], [-1.542, 0.885, 7.257], [1.538, 0.885, 7.257], [-0.001, 5.314, 7.856], [1.524, 2.668, 7.861], [-1.531, 2.666, 7.867], [1.174, 2.88, 9.704], [0.045, 4.956, 9.713], [-1.203, 2.795, 9.736], [0.039, 1.318, 11.208], [-2.737, 2.044, 11.275], [2.699, 2.028, 11.291], [-0.749, 2.394, 13.381], [1.577, 0.983, 13.414], [1.679, 3.505, 13.446], [4.035, 2.365, 13.44], [-1.446, 3.682, 15.563], [-1.414, 1.0, 15.566], [0.834, 2.308, 15.557], [-3.718, 2.301, 15.575], [0.104, 0.985, 17.711], [0.094, 3.653, 17.718], [-2.199, 2.328, 17.726], [2.402, 2.332, 17.71], [1.633, 3.656, 19.866], [1.637, 0.996, 19.86], [3.952, 2.323, 19.854], [-0.666, 2.32, 19.87]]}, "structure_relaxed_in_r2scan": {"lattice_angstrom": [[4.615, 2.664, 0.0], [-4.615, 2.664, 0.0], [1.768, 0.498, 36.995]], "species": ["Cu", "Cu", "Au", "Cu", "Au", "Au", "Cu", "Cu", "Si", "Si", "Si", "C", "C", "C", "Si", "Si", "Si", "C", "C", "C", "Si", "Si", "Si", "C", "C", "C", "Si", "Si", "Si", "C", "C", "C", "Si", "Si", "Si", "C", "C", "C", "Si", "Si", "Si", "C", "C", "C", "Si", "Si", "Si", "C", "C", "C", "Si", "Si", "Si", "C", "C", "C", "Si", "Si", "Si", "Cu", "Cu", "Au", "Au", "Cu", "Cu", "Cu", "Cu", "Cu", "Cu", "Au", "Cu", "Cu", "Cu", "Au", "Cu", "Cu", "Cu", "Au"], "cartesian_positions_angstrom": [[-3.248, 3.212, -15.053], [1.37, 3.091, -15.036], [-0.913, 4.493, -15.008], [-0.968, 1.829, -14.97], [0.525, 1.813, -12.79], [0.924, 4.479, -12.756], [-1.596, 3.294, -12.71], [3.022, 3.011, -12.657], [-1.556, 4.418, -10.458], [-3.103, 1.787, -10.391], [0.001, 1.785, -10.404], [3.064, 3.553, -9.794], [-0.016, 3.554, -9.748], [-3.088, 3.554, -9.742], [3.068, 3.551, -7.887], [-0.012, 3.554, -7.87], [-3.082, 3.554, -7.868], [-0.01, 0.002, -7.242], [1.532, 2.668, -7.243], [-1.546, 2.661, -7.24], [-1.543, 2.663, -5.353], [-0.007, 0.002, -5.354], [1.535, 2.667, -5.354], [1.534, 0.89, -4.716], [-1.542, 0.889, -4.713], [-0.004, 3.554, -4.716], [1.538, 0.888, -2.831], [-1.538, 0.888, -2.831], [0.0, 3.553, -2.831], [0.0, 1.776, -2.204], [1.538, 4.441, -2.204], [-1.538, 4.441, -2.204], [0.0, 1.776, -0.317], [1.538, 4.441, -0.317], [-1.538, 4.441, -0.317], [-1.538, 2.664, 0.307], [0.0, 0.0, 0.307], [1.538, 2.664, 0.307], [-1.538, 2.664, 2.2], [0.0, 0.0, 2.2], [1.538, 2.664, 2.2], [0.0, 1.776, 2.831], [1.538, 4.441, 2.831], [-1.538, 4.441, 2.831], [0.002, 1.77, 4.719], [1.546, 4.443, 4.719], [-1.541, 4.442, 4.719], [1.542, 0.888, 5.364], [-1.535, 0.887, 5.363], [0.003, 3.551, 5.317], [0.001, 3.555, 7.18], [-1.535, 0.89, 7.264], [1.542, 0.891, 7.266], [0.004, 5.313, 7.857], [1.526, 2.677, 7.861], [-1.52, 2.675, 7.864], [1.184, 2.877, 9.709], [0.056, 4.964, 9.718], [-1.189, 2.804, 9.73], [0.036, 1.32, 11.203], [-2.705, 2.041, 11.263], [2.704, 2.027, 11.305], [-0.771, 2.406, 13.37], [1.561, 0.994, 13.429], [1.67, 3.506, 13.443], [4.035, 2.383, 13.454], [-1.45, 3.687, 15.553], [-1.419, 0.997, 15.568], [0.82, 2.309, 15.557], [-3.719, 2.294, 15.572], [0.096, 0.98, 17.702], [0.088, 3.65, 17.715], [-2.208, 2.319, 17.717], [2.394, 2.32, 17.698], [1.621, 3.639, 19.85], [1.62, 0.995, 19.843], [3.948, 2.319, 19.831], [-0.687, 2.314, 19.854]]}}, {"contact_face": "(100)", "contact_strains_percent": [0.9, -2.9], "area_angstrom2": 41.0, "formula": "C40Au13Cu35Si44", "electron_barrier_eV": 1.45, "hole_barrier_eV": 1.46, "interface_energy_J_per_m2": 1.62, "rough_electron_barrier_at_the_opposite_face_eV": 1.3, "k_mesh": [6, 4, 1], "largest_force_eV_per_angstrom": 0.062, "relaxation_settled": true, "thickest_mixed_layer_angstrom": 0.0, "contact_atoms": 48, "contact_atoms_over_3.6_angstrom_from_the_semiconductors": 32, "structure_from_the_learned_potential": {"lattice_angstrom": [[4.615, 2.664, 0.0], [-6.153, 5.329, 0.0], [2.163, -0.716, 37.388]], "species": ["Cu", "Cu", "Cu", "Cu", "Cu", "Cu", "Cu", "Au", "Au", "Cu", "Au", "Au", "Si", "Si", "Si", "Si", "Si", "C", "C", "C", "C", "C", "Si", "Si", "Si", "Si", "Si", "C", "C", "C", "C", "C", "Si", "Si", "Si", "Si", "Si", "C", "C", "C", "C", "C", "Si", "Si", "Si", "Si", "Si", "C", "C", "C", "C", "C", "Si", "Si", "Si", "Si", "Si", "C", "C", "C", "C", "C", "Si", "Si", "Si", "Si", "Si", "C", "C", "C", "C", "C", "Si", "Si", "Si", "Si", "Si", "C", "C", "C", "C", "C", "Si", "Si", "Si", "Si", "Si", "C", "C", "C", "C", "C", "Si", "Si", "Cu", "Si", "Si", "Cu", "Cu", "Cu", "Cu", "Cu", "Au", "Au", "Au", "Cu", "Cu", "Cu", "Cu", "Cu", "Cu", "Cu", "Cu", "Cu", "Cu", "Au", "Cu", "Au", "Cu", "Au", "Cu", "Cu", "Cu", "Cu", "Cu", "Cu", "Cu", "Au", "Cu", "Au", "Cu", "Au"], "cartesian_positions_angstrom": [[-0.897, 5.991, -14.816], [1.649, 1.575, -14.813], [-3.212, 4.65, -14.81], [3.952, 2.907, -14.811], [0.399, 3.802, -14.769], [-1.969, 2.436, -14.759], [2.098, 3.446, -12.828], [-1.445, 4.285, -12.831], [-0.111, 1.961, -12.821], [0.947, 5.453, -12.79], [-4.914, 4.948, -12.791], [-2.802, 6.62, -12.778], [1.526, 4.434, -10.491], [-4.626, 4.452, -10.388], [-1.529, 4.435, -10.383], [-3.073, 7.093, -10.377], [-0.002, 1.789, -10.377], [-3.081, 3.55, -9.79], [3.07, 3.553, -9.786], [0.01, 3.56, -9.758], [-1.532, 6.213, -9.749], [1.535, 0.897, -9.748], [-3.076, 3.55, -7.882], [3.072, 3.556, -7.88], [0.007, 3.558, -7.87], [-1.536, 6.218, -7.858], [-4.615, 6.219, -7.858], [-1.537, 2.667, -7.259], [4.611, 2.668, -7.25], [-3.076, 5.326, -7.25], [0.004, 5.332, -7.248], [1.541, 2.668, -7.247], [-3.076, 5.327, -5.351], [-1.537, 2.666, -5.357], [0.003, 5.33, -5.351], [-0.002, 0.002, -5.351], [1.54, 2.666, -5.351], [1.539, 0.888, -4.722], [-3.074, 3.552, -4.721], [-1.538, 6.217, -4.722], [3.077, 3.555, -4.721], [0.0, 3.553, -4.722], [1.538, 0.888, -2.831], [-3.077, 3.553, -2.831], [-1.538, 6.217, -2.831], [3.077, 3.553, -2.831], [0.0, 3.553, -2.831], [0.0, 1.776, -2.204], [-4.615, 4.441, -2.204], [-3.077, 7.105, -2.204], [1.538, 4.441, -2.204], [-1.538, 4.441, -2.204], [0.0, 1.776, -0.317], [-4.615, 4.441, -0.317], [-3.077, 7.105, -0.317], [1.538, 4.441, -0.317], [-1.538, 4.441, -0.317], [-3.077, 5.329, 0.307], [-1.538, 2.664, 0.307], [0.0, 5.329, 0.307], [0.0, 0.0, 0.307], [1.538, 2.664, 0.307], [-3.077, 5.329, 2.2], [-1.538, 2.664, 2.2], [0.0, 5.329, 2.2], [0.0, 0.0, 2.2], [1.538, 2.664, 2.2], [0.0, 1.776, 2.831], [-4.615, 4.441, 2.831], [-3.077, 7.105, 2.831], [1.538, 4.441, 2.831], [-1.538, 4.441, 2.831], [0.008, 1.776, 4.725], [-4.612, 4.442, 4.728], [-3.082, 7.098, 4.712], [1.534, 4.441, 4.715], [-1.541, 4.434, 4.724], [1.54, 0.892, 5.374], [-3.077, 3.539, 5.356], [-1.54, 6.217, 5.327], [3.074, 3.55, 5.319], [0.003, 3.553, 5.368], [3.077, 3.547, 7.186], [-1.583, 6.203, 7.21], [0.004, 3.56, 7.269], [-3.084, 3.561, 7.263], [-4.588, 6.204, 7.302], [4.601, 2.661, 7.822], [-3.069, 5.306, 7.854], [-1.52, 2.637, 7.852], [-0.035, 5.349, 7.865], [1.554, 2.686, 7.897], [4.378, 2.672, 9.686], [-0.411, 5.569, 9.706], [-2.72, 4.658, 9.724], [-1.428, 2.306, 9.716], [1.864, 2.914, 9.779], [-3.092, 6.659, 11.087], [1.363, 5.144, 11.148], [0.443, 1.739, 11.164], [-4.755, 4.691, 11.187], [-0.958, 3.935, 11.262], [-2.857, 4.444, 13.009], [4.258, 2.602, 13.078], [0.824, 3.512, 13.125], [-1.511, 2.212, 13.131], [-0.53, 5.713, 13.154], [1.937, 1.241, 13.267], [1.298, 5.311, 14.978], [2.55, 3.07, 15.02], [0.196, 1.727, 15.018], [-4.667, 4.798, 15.001], [-2.352, 6.159, 14.987], [-1.055, 3.975, 14.978], [-1.564, 2.182, 16.906], [0.743, 3.518, 16.89], [2.013, 1.281, 16.887], [4.325, 2.609, 16.912], [-0.54, 5.725, 16.89], [-2.848, 4.398, 16.9], [1.25, 5.283, 18.801], [2.527, 3.062, 18.795], [0.231, 1.737, 18.794], [-4.64, 4.84, 18.8], [-2.34, 6.168, 18.802], [-1.048, 3.955, 18.8], [-1.565, 2.172, 20.693], [0.745, 3.5, 20.702], [2.023, 1.287, 20.717], [4.328, 2.627, 20.686], [-0.542, 5.73, 20.706], [-2.845, 4.393, 20.692]]}, "structure_relaxed_in_r2scan": {"lattice_angstrom": [[4.615, 2.664, 0.0], [-6.153, 5.329, 0.0], [2.166, -0.709, 37.381]], "species": ["Cu", "Cu", "Cu", "Cu", "Cu", "Cu", "Cu", "Au", "Au", "Cu", "Au", "Au", "Si", "Si", "Si", "Si", "Si", "C", "C", "C", "C", "C", "Si", "Si", "Si", "Si", "Si", "C", "C", "C", "C", "C", "Si", "Si", "Si", "Si", "Si", "C", "C", "C", "C", "C", "Si", "Si", "Si", "Si", "Si", "C", "C", "C", "C", "C", "Si", "Si", "Si", "Si", "Si", "C", "C", "C", "C", "C", "Si", "Si", "Si", "Si", "Si", "C", "C", "C", "C", "C", "Si", "Si", "Si", "Si", "Si", "C", "C", "C", "C", "C", "Si", "Si", "Si", "Si", "Si", "C", "C", "C", "C", "C", "Si", "Si", "Cu", "Si", "Si", "Cu", "Cu", "Cu", "Cu", "Cu", "Au", "Au", "Au", "Cu", "Cu", "Cu", "Cu", "Cu", "Cu", "Cu", "Cu", "Cu", "Cu", "Au", "Cu", "Au", "Cu", "Au", "Cu", "Cu", "Cu", "Cu", "Cu", "Cu", "Cu", "Au", "Cu", "Au", "Cu", "Au"], "cartesian_positions_angstrom": [[-0.903, 5.984, -14.791], [1.641, 1.572, -14.785], [-3.216, 4.658, -14.774], [3.947, 2.894, -14.779], [0.394, 3.794, -14.751], [-1.967, 2.434, -14.736], [2.084, 3.443, -12.783], [-1.45, 4.277, -12.815], [-0.113, 1.942, -12.795], [0.953, 5.439, -12.77], [-4.92, 4.916, -12.77], [-2.83, 6.62, -12.754], [1.526, 4.43, -10.493], [-4.626, 4.455, -10.398], [-1.528, 4.44, -10.401], [-3.073, 7.098, -10.386], [0.003, 1.787, -10.382], [-3.079, 3.553, -9.799], [3.078, 3.554, -9.787], [0.008, 3.558, -9.758], [-1.53, 6.212, -9.751], [1.539, 0.9, -9.746], [-3.077, 3.55, -7.891], [3.076, 3.556, -7.883], [0.008, 3.558, -7.876], [-1.534, 6.216, -7.866], [-4.614, 6.223, -7.862], [-1.536, 2.668, -7.258], [4.614, 2.667, -7.247], [-3.075, 5.326, -7.25], [0.005, 5.332, -7.245], [1.542, 2.67, -7.242], [-3.076, 5.328, -5.354], [-1.538, 2.666, -5.358], [0.003, 5.331, -5.353], [-0.001, 0.001, -5.353], [1.54, 2.667, -5.351], [1.539, 0.889, -4.721], [-3.075, 3.554, -4.72], [-1.538, 6.217, -4.721], [3.078, 3.555, -4.72], [-0.0, 3.554, -4.721], [1.538, 0.888, -2.831], [-3.077, 3.553, -2.831], [-1.538, 6.217, -2.831], [3.077, 3.553, -2.831], [0.0, 3.553, -2.831], [0.0, 1.776, -2.204], [-4.615, 4.441, -2.204], [-3.077, 7.105, -2.204], [1.538, 4.441, -2.204], [-1.538, 4.441, -2.204], [0.0, 1.776, -0.317], [-4.615, 4.441, -0.317], [-3.077, 7.105, -0.317], [1.538, 4.441, -0.317], [-1.538, 4.441, -0.317], [-3.077, 5.329, 0.307], [-1.538, 2.664, 0.307], [0.0, 5.329, 0.307], [0.0, 0.0, 0.307], [1.538, 2.664, 0.307], [-3.077, 5.329, 2.2], [-1.538, 2.664, 2.2], [0.0, 5.329, 2.2], [0.0, 0.0, 2.2], [1.538, 2.664, 2.2], [0.0, 1.776, 2.831], [-4.615, 4.441, 2.831], [-3.077, 7.105, 2.831], [1.538, 4.441, 2.831], [-1.538, 4.441, 2.831], [0.006, 1.775, 4.724], [-4.612, 4.443, 4.728], [-3.082, 7.096, 4.712], [1.532, 4.44, 4.713], [-1.541, 4.436, 4.721], [1.538, 0.891, 5.374], [-3.075, 3.539, 5.35], [-1.541, 6.219, 5.326], [3.072, 3.545, 5.312], [0.001, 3.551, 5.359], [3.077, 3.543, 7.173], [-1.576, 6.199, 7.205], [0.002, 3.553, 7.254], [-3.08, 3.558, 7.254], [-4.592, 6.199, 7.299], [4.595, 2.657, 7.829], [-3.063, 5.302, 7.849], [-1.52, 2.628, 7.841], [-0.028, 5.342, 7.849], [1.551, 2.685, 7.889], [4.353, 2.682, 9.686], [-0.373, 5.549, 9.678], [-2.701, 4.713, 9.755], [-1.454, 2.324, 9.7], [1.847, 2.924, 9.757], [-3.129, 6.689, 11.108], [1.363, 5.167, 11.15], [0.448, 1.738, 11.167], [-4.772, 4.682, 11.164], [-0.926, 3.923, 11.261], [-2.852, 4.472, 12.981], [4.256, 2.612, 13.097], [0.843, 3.521, 13.14], [-1.501, 2.236, 13.126], [-0.518, 5.723, 13.154], [1.927, 1.243, 13.278], [1.316, 5.33, 14.977], [2.554, 3.078, 15.04], [0.192, 1.736, 15.037], [-4.662, 4.799, 15.014], [-2.348, 6.161, 14.998], [-1.058, 3.983, 14.98], [-1.561, 2.185, 16.918], [0.74, 3.531, 16.894], [2.012, 1.289, 16.899], [4.326, 2.61, 16.926], [-0.538, 5.733, 16.899], [-2.846, 4.406, 16.91], [1.252, 5.29, 18.819], [2.523, 3.066, 18.809], [0.236, 1.74, 18.805], [-4.638, 4.842, 18.82], [-2.341, 6.171, 18.817], [-1.05, 3.959, 18.817], [-1.566, 2.178, 20.711], [0.743, 3.5, 20.721], [2.023, 1.291, 20.735], [4.328, 2.629, 20.702], [-0.542, 5.731, 20.728], [-2.846, 4.4, 20.717]]}}], "notes_on_the_results": {"notes": ["the search could add or remove atoms at the chemical potentials given, as if from a reservoir, and the interface energy includes what that gained; had the two crystals been their only source, with pure elements left over, the same cells would give 1.96 J/m², or less if those elements reacted in turn"]}, "run_times": ["structure search with the learned potential PET-MAD, 2 runs (78 to 132 atoms): 388 to 675 s each on 16 vCPUs (AMD EPYC).", "r²SCAN relaxation in our DFT code, 2 runs (78 to 132 atoms): 104 to 171 s each on 16 vCPUs (Intel Xeon).", "r²SCAN single point in our DFT code (78 atoms): 512 s on 16 vCPUs (Intel Xeon).", "r²SCAN single point in our DFT code (132 atoms): 276 s on 16 vCPUs (Intel Xeon)."]}